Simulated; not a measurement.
{"formula": "Hf2Ni3CuIn2", "space_group": "P3m1", "property": "optical response and colour of a metal", "method": {"name": "r²SCAN", "program": "dft", "known_error": "In our tests on 21 metals, its reflectance near 633 nm missed the measured one by 4 percentage points in the median, but by 19 to 28 in copper, TiN and AuAl₂, and in an earlier test by 38 in VN."}, "notes": ["The spectrum is that of independent particles, without local fields or spin–orbit coupling. The free electrons' damping isn't calculated, but taken as 0.1 eV. The transitions between bands are smeared by 0.1 eV, and their lifetimes, which would smooth peaks and dips, are left out.", "A reflectance is a flat surface's at normal incidence, and the colour is that of its mirror reflection in daylight. They and ε are means over polarisations. The film is free-standing and has that mean ε, and the sunlight is AM1.5G. The sphere is far smaller than the wavelength, and a value for a range is a mean over photon energy. The dip is the lowest clear local minimum from 390 to 750 nm, and its place is only rough.", "The lowest plasmon is taken as the first energy at which ε₁ rises through zero with an ε₂ under 2, or under 5 if that zero is sharp. The strongest peak of energy loss can lie far higher. Over 8 eV ε₁ often grazes zero, so the plasmon can be many eV wide, and another zero could have counted. Its energy hasn't been tested against measurement."], "values": {"unscreened_plasma_energy_of_free_electrons_eV": 3.71, "least_unscreened_plasma_energy_over_polarisations_eV": 2.36, "polarisation_of_plasmon_and_onset": "across c", "lowest_plasmon_eV": 13.69, "interband_onset_eV": null, "reflectance_percent": {"450 nm": 47, "550 nm": 46, "633 nm": 40, "650 nm": 39}, "permittivity_at_633_nm": {"ε1": 9.0, "ε2": 12}, "dip_in_reflectance": {"wavelength_nm": 690, "reflectance_percent": 38}, "interband_ε2": {"0.5 eV": 42, "0.75 eV": 39, "1 eV": 30, "1.25 eV": 19, "1.5 eV": 13, "2 eV": 12, "3 eV": 16, "5 eV": 10}, "colour_CIELAB": {"L*": 73, "a*": -5, "b*": -2, "C*": 5}, "sunlight_absorbed_by_an_opaque_piece_percent": 49, "daylight_through_a_10_nm_film_percent": 27, "width_of_hyperbolic_range_eV": 0.0, "absorption_of_a_small_sphere_in_water_um2_per_um3": {"400 to 700 nm": 12, "700 to 1350 nm": 8.0}, "mean_interband_ε2_from_800_to_2500_nm": 28}, "structure": {"cell": {"a": 4.291, "c": 7.953}, "sites": [["Hf", "1a", 0, 0, 0], ["Hf", "1b", "1/3", "2/3", 0.4872], ["Ni", "1a", 0, 0, 0.3341], ["Ni", "1a", 0, 0, 0.6547], ["Ni", "1b", "1/3", "2/3", 0.1477], ["Cu", "1b", "1/3", "2/3", 0.8356], ["In", "1c", "2/3", "1/3", 0.2434], ["In", "1c", "2/3", "1/3", 0.7317]], "relaxed_in": "r²SCAN", "starting_structure": "a calculated one from the Open Quantum Materials Database"}, "ground_state": {"method": "r²SCAN", "program": "dft", "energy_above_hull_meV_per_atom": 33, "magnetic_order": "none"}, "notes_on_the_results": {"notes": ["The free electrons' plasma energy is 3.71 eV (4.2 across c and 2.4 along c). The plasmon is given for light polarised across c, where the crystal conducts best. That polarisation's ε₁ first rises through zero at 1.59 eV, but with an ε₂ of 12 that is too damped to count as a plasmon. The lowest zero that is sharp, or has little loss, is the plasmon at 13.69 eV.", "Up to 8 eV, the mean ε₂ of the transitions between bands has a local peak of 18 at 2.4 eV. For light polarised across c, the ε₂ of the transitions between bands is already over 1 at 0.3 eV, the lowest energy that is looked at, so no onset is given. A clear window, in which it stays under 1 just above the plasmon, is looked for only where the plasmon lies under 5 eV.", "Between 0.5 and 5 eV, a small sphere of it in water absorbs with its most prominent peak at 1.60 eV, where its cross-section for each volume is 12 μm² per μm³ and ε is 0.36 + 11i for the polarisation that absorbs most. By 5 eV that cross-section has risen further, to 52. The sphere's plasmon needs ε₁ near −3.5 and a small ε₂.", "From 3.33 eV to 4.15 eV, ε₁ is negative for one polarisation and positive for another, and that is the widest of several such stretches. But to count as hyperbolic it has to be larger in size than ε₂ in both, and no such range is 0.05 eV wide. Within that stretch it comes nearest at 3.67 eV, where ε is 2.1 + 14i across c and −2.5 + 16i along c."]}, "run_times": {"this_property": ["r²SCAN single point with independent-particle optics (8 atoms, 576 k-points, 141 bands, k·p interpolation between the k-points): 1.8 min on 4 vCPUs (AMD EPYC)."]}}